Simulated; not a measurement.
{"formula": "Au5Zn", "space_group": "P4/mmm", "property": "electric field gradients and quadrupole couplings", "method": {"name": "r²SCAN", "program": "dft", "known_error": "In our tests on 74 crystals, 83 quadrupole couplings of various elements lay typically 10% from the measured ones, and within 25% four times in five, though small ones can be far off."}, "notes": ["Spin–orbit coupling is left out, which can move the gradients at and beside Au. In our tests it moved some heavy elements' by next to nothing, and Bi's in Bi₂Se₃ by over half."], "caution": "Some of these results are doubtful; see the notes after them.", "structure": {"cell": {"a": 2.935, "c": 11.788}, "sites": [["Au", "1a", 0, 0, 0], ["Au", "2g", 0, 0, 0.3515], ["Au", "2h", 0.5, 0.5, 0.1732], ["Zn", "1d", 0.5, 0.5, 0.5]], "relaxed_in": "r²SCAN", "starting_structure": "a calculated one from the Alexandria database"}, "values": {"sites": null}, "ground_state": {"method": "r²SCAN", "program": "dft", "energy_above_hull_meV_per_atom": 16, "magnetic_order": "none"}, "notes_on_the_results": {"notes": ["The gradients are for atoms at rest. Vzz is the tensor's principal value of largest size, in 10²¹ V/m², and η its asymmetry. C_Q is the size of eQVzz/h, for ¹⁹⁷Au, which has spin 3/2 and Q = +547 mb (Stone, IAEA, INDC(NDS)-0833, 2021). A site's number counts its element's sites in the structure's order. None is given as a value, since a gradient at Au didn't settle.", "The gradient at Au1 didn't settle, since its Vzz of about +0.26 changes by 0.33 on a coarser mesh of k-points.", "At Au2, Vzz = +4.13 along c and η = 0, so ¹⁹⁷Au has C_Q = 54.6 MHz and its NQR line at 27.3 MHz. A coarser mesh of k-points changes it by 7%.", "At Au3, Vzz = +0.66 along c and η = 0, so ¹⁹⁷Au has C_Q = 8.79 MHz and its NQR line at 4.40 MHz. A coarser mesh of k-points changes it by 20%.", "By Löwdin's projections, Au2's d orbitals hold 9.77 electrons, and dxy + dx²−y² − (dxz + dyz)/2 − dz² is 0.00, with z along the axis of Vzz; Au3's d orbitals hold 9.79 electrons, and dxy + dx²−y² − (dxz + dyz)/2 − dz² is 0.00, with z along the axis of Vzz. These counts move charge from anions to cations, so they compare only between sites with like neighbours, and to about 0.03 electron. A positive imbalance makes Vzz more positive, but uneven p orbitals, which aren't counted, often outweigh it.", "Vzz at other sites: Zn −1.24.", "At another element's site that isn't called unsure, a coarser mesh of k-points may change the gradient by up to a quarter, or by 0.04 × 10²¹ V/m² where it is small.", "The remaining notes are on the crystal's structure and ground state.", "Another structure of this formula, one from Alexandria in space group Cmmm, lies 6 meV per atom below the crystal."]}, "run_times": {"this_property": ["r²SCAN single point with electric field gradients (6 atoms, 3,920 k-points, 800 eV cutoff): 15 s on 16 vCPUs (AMD EPYC).", "r²SCAN single point with electric field gradients (6 atoms, 1,800 k-points, 800 eV cutoff): 39 s on 4 vCPUs (AMD EPYC).", "r²SCAN single point (6 atoms, 864 k-points): 14 s on 4 vCPUs (AMD EPYC).", "Together these used 7.5 vCPU-minutes."]}}